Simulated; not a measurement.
{"formula": "Sc3PtAl3Ge2", "space_group": "P-62m", "property": "surface energy and work function", "of": {"face": "(0 0 0 1)", "terminations": ["Al3Ge2, with Sc3Pt at 2.03 Å beneath it as cut", "Sc3Pt, with Al3Ge2 at 2.03 Å beneath it as cut"]}, "method": {"name": "r²SCAN on a slab", "program": "dft", "known_error": "In our r²SCAN tests, work functions were 0.2 eV too low on average and up to 0.7 (37 faces of 16 crystals), and five elements' mean surface energies within 21% of measurement; compounds' are untested."}, "notes": ["The surface stress is rough: in our test on one face of a metal, it went from 0.8 to 1.9 N/m with the mesh and the thickness.", "The cut breaks 23.2 Sc–Al (3.07 to 3.16 Å), 15.5 Sc–Ge (2.86 Å) and 7.7 Pt–Al (2.58 Å) bonds per nm², for the two new faces together.", "The slab's two sides differ, so its energy and stress are their means, and any pair of numbers is in the order of the terminations.", "The slab is bare and stoichiometric. A learned potential (PET-OMat) chose its cut and starting positions, from which r²SCAN relaxed it, with its middle held. A reconstruction may have been missed, and no other thickness was tried.", "The values leave out spin–orbit coupling."], "values": {"mean_surface_energy_J_per_m2": 1.85, "work_function_eV": [4.75, 3.9], "mean_tensile_surface_stress_averaged_over_directions_N_per_m": 2.1, "outer_atoms_move_out_from_slab_middle_A": [{"Al": 0.05, "Ge": 0.09}, {"Sc": -0.05, "Pt": -0.12}]}, "structure": {"cell": {"a": 6.688, "c": 4.063}, "sites": [["Sc", "3f", 0.4163, 0, 0], ["Pt", "1a", 0, 0, 0], ["Al", "3g", 0.7612, 0, 0.5], ["Ge", "2d", "1/3", "2/3", 0.5]], "relaxed_in": "r²SCAN", "starting_structure": "a calculated one from the Open Quantum Materials Database", "slab": {"atoms": 27, "thickness_A": 12.2, "surface_cell": {"a": 6.69, "b": 6.69, "gamma": 120.0}}}, "ground_state": {"method": "r²SCAN", "program": "dft", "energy_above_hull_meV_per_atom": 0, "magnetic_order": "none"}, "run_times": {"this_property": ["The learned potential PET-OMat, first guess at the structure, which DFT may not use (9 atoms): 23 s on 4 vCPUs (Intel Xeon).", "The learned potential PET-OMat, screening and relaxations of candidate slabs, 3 runs (at most 112 atoms): from 26 s (1 face) to 2.5 min (11 faces) on 16 vCPUs, summing to 4.0 min.", "r²SCAN relaxation in a fixed cell, 3 runs (cell with vacuum): from 20 s (27 atoms, 36 k-points, 4 steps) to 43 s (27 atoms, 54 k-points, 5 steps) on 16 vCPUs, summing to 92 s.", "r²SCAN single point, 3 runs (cell with vacuum): from 11 s (27 atoms, 81 k-points) to 93 s (36 atoms, 70 k-points) on 16 vCPUs, summing to 2.1 min.", "r²SCAN single point, 3 runs (9 atoms): from 78 s (1,296 k-points) to 6.1 min (1,512 k-points) on 4 vCPUs (Intel Xeon), summing to 9.2 min.", "Together these used 2.7 vCPU-hours.", "These runs were for 3 cuts of its faces together."]}}